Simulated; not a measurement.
{"formula": "NaYP2O7", "space_group": "P2_1", "property": "spontaneous polarisation and its reversal", "method": {"name": "r²SCAN, by the Berry phase along a path from a relaxed non-polar structure, at 0 K", "program": "The DFT code, with our own scripts for that structure, the path, the branch and the barrier", "known_error": "In our tests on 22 ferroelectric phases, the polarisation at 0 K was typically 28% from the one measured at finite temperature and usually too high, by half or more in all five with barriers under 5 meV per atom. At worst it was 6.6 times the measured one in SrBi₂Ta₂O₉ and 3.5 times in Sn₂P₂S₆, or 1.9 and 2.3 times other published values, which we took up only after seeing those misses. No measurement tests the barrier or the field."}, "notes": ["The polarisation is the change from the reference, a non-polar structure halfway to the reversed crystal, on the one branch that the Berry phase follows over 7 points of a path from there to the crystal, which are interpolated and not relaxed. It is the charge that this route carries, and one that moves other atoms, or turns whole molecules, can give another size or the opposite sign.", "The reference was relaxed with its symmetry held, and is given with its own axes, origin and order of sites.", "The reference is the top of the path. Another route could be easier.", "Of six far references that were found, DFT was given only the two that a learned potential, PET-OMat, chose after relaxing each itself. No value here is the potential's.", "References were sought only in the crystal's primitive cell. An antipolar order that needs a larger cell wasn't tried, and could lie far lower, even below the crystal.", "The remaining notes are on the crystal's structure and ground state.", "The gap in r²SCAN is typically 20 to 30% too narrow, by our tests."], "caution": "Some of these results are doubtful; see the notes after them.", "values": {"spontaneous_polarisation_μC_per_cm2": 0.9, "switching_barrier_upper_bound_meV_per_atom": 10.1, "polar_well_depth_upper_bound_meV_per_atom": 10.1, "ideal_switching_field_upper_bound_MV_per_cm": null, "its_components_along_the_axes_μC_per_cm2": {"b": 0.9}, "quanta_between_branches_μC_per_cm2": {"b": 27.9}, "shifts_along_the_polarisation_Å": {"Na": 0.0, "Y": 0.02, "P1": 0.14, "P2": -0.12, "O1": 0.11, "O2": 0.02, "O3": 0.32, "O4": 0.32, "O5": -0.52, "O6": 0.17, "O7": -0.41}, "reference_band_gap_eV": 5.7, "reference_energy_above_the_crystal_meV_per_atom": 10.1, "reference_structure": {"space_group": "P2_1/m", "cell": {"a": 7.08, "b": 5.588, "c": 8.713, "beta": 109.5}, "sites": [["Na", "2e", 0.1433, 0.25, 0.0494], ["Y", "2e", 0.7923, 0.25, 0.2469], ["P", "2e", 0.5645, 0.25, 0.8157], ["P", "2e", 0.8871, 0.25, 0.6848], ["O", "2e", 0.655, 0.25, 0.6683], ["O", "2e", 0.7437, 0.25, 0.9724], ["O", "2e", 0.8913, 0.25, 0.5134], ["O", "4f", 0.0184, 0.5262, 0.2189], ["O", "4f", 0.4423, 0.0235, 0.7954]]}}, "structure": {"cell": {"a": 7.081, "b": 5.326, "c": 8.679, "beta": 110.75}, "sites": [["Na", "2a", 0.1647, 0, 0.0526], ["Y", "2a", 0.2069, 0.5043, 0.7518], ["P", "2a", 0.1262, 0.5266, 0.3141], ["P", "2a", 0.4498, 0.478, 0.1887], ["O", "2a", 0.0233, 0.7451, 0.2018], ["O", "2a", 0.035, 0.2798, 0.2326], ["O", "2a", 0.1264, 0.5599, 0.4865], ["O", "2a", 0.2872, 0.5614, 0.0288], ["O", "2a", 0.3581, 0.1304, 0.7675], ["O", "2a", 0.3599, 0.5322, 0.3321], ["O", "2a", 0.4888, 0.1965, 0.1903]], "relaxed_in": "r²SCAN", "starting_structure": "a measured one from the Crystallography Open Database"}, "ground_state": {"method": "r²SCAN", "program": "dft", "energy_above_hull_meV_per_atom": 21, "magnetic_order": "none"}, "notes_on_the_results": {"notes": ["The shifts of the crystal's sites run from the reference to the crystal, and are measured from the mean of the O atoms. The largest shift in any direction is 0.76 Å, of O.", "No switching field is given, since the polarisation is under 1 μC/cm².", "The path has a gap at every point that was calculated.", "Another reference, in space group P2_1/m, lies 334 meV per atom above the crystal. Its unrelaxed path's barrier is 334 meV per atom. By that route the polarisation would be 54.9 μC/cm² along −b, since other atoms end in other places, and so more or less charge is carried across the crystal.", "The search went on to far references, which take a large shear, or a shift of over 1.2 Å for some atom or 0.56 Å as a root mean square. Their paths' values are printed only for comparison, since a real crystal may well not switch by so long a route.", "A far one, in space group P2/m, lies 102 meV per atom above the crystal. Its unrelaxed path's barrier is 306 meV per atom, and it carries 0.9 μC/cm².", "A far one, in space group C222_1, lies 316 meV per atom above the crystal. Its unrelaxed path's barrier is 428 meV per atom, and it carries 28.8 μC/cm²."]}, "run_times": {"this_property": ["r²SCAN relaxation, 7 runs (22 atoms): from 7 s (36 k-points, 2 steps) to 20 s (120 k-points, 2 steps) on 16 vCPUs (AMD EPYC), summing to 1.8 min.", "r²SCAN single point, 2 runs (22 atoms): 11 s (140 k-points) and 12 s (120 k-points) on 16 vCPUs (AMD EPYC).", "r²SCAN single point (22 atoms, 144 k-points): 17 s on 4 vCPUs (AMD EPYC).", "r²SCAN single point with band energies, 5 runs (22 atoms, 36 k-points): from 9 s (bands at 7 k-points) to 21 s (bands at 75 k-points) on 16 vCPUs, summing to 72 s.", "r²SCAN single point with band energies, 3 runs (22 atoms, 36 k-points): from 17 s (bands at 5 k-points) to 18 s (bands at 10 k-points) on 4 vCPUs (AMD EPYC), summing to 52 s.", "r²SCAN single point with Berry-phase polarisation, 25 runs (22 atoms): from 22 s (60 k-points) to 37 s (72 k-points) on 4 vCPUs (AMD EPYC), summing to 12 min.", "r²SCAN single point with Berry-phase polarisation, 10 runs (22 atoms, 60 k-points): 9 to 16 s each on 16 vCPUs (AMD EPYC), summing to 2.0 min.", "The learned potential PET-OMat, screening of polarisation-switching paths (22 atoms, 6 paths): 39 s on 4 vCPUs (AMD EPYC).", "Together these used 2.4 vCPU-hours."]}}